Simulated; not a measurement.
{"formula": "AgBr2Cl6", "space_group": "C2/c", "property": "refractive index and optical absorption", "method": {"name": "r²SCAN+rVV10 by independent particles, moved to HSE06's gap, without excitons, local fields, phonons or spin–orbit coupling", "program": "dft", "known_error": "We have no test on magnets, and in our tests on 54 other crystals with direct gaps over 1.2 eV, it missed the refractive index measured below the gap by 3% on average."}, "notes": ["The onsets share the error of HSE06's gap. We have no test on such magnets, and in our tests on 44 magnetic insulators of 3d metals HSE06 missed the measured gap by 0.7 eV on average.", "The remaining notes are on the crystal's structure and ground state.", "Without a U, the gap in r²SCAN+rVV10 of a compound with moments on an open d shell can be several times too narrow.", "r²SCAN+rVV10 can choose the wrong magnetic order, or give one to a crystal that really has none."], "caution": "Some of these results are doubtful; see the notes after them.", "structure": {"cell": {"a": 9.6, "b": 11.534, "c": 10.062, "beta": 90.22}, "sites": [["Ag", "4e", 0, 0.2746, 0.25], ["Br", "8f", 0.2435, -0.0251, 0.7563], ["Cl", "8f", 0.0895, 0.1261, 0.404], ["Cl", "8f", 0.1055, 0.4253, 0.392], ["Cl", "8f", 0.2444, 0.1813, 0.9348]], "relaxed_in": "r²SCAN+rVV10", "starting_structure": "a calculated one from the Alexandria database"}, "values": {"refractive_index_at_long_wavelengths": 2.19, "electronic_permittivity": 4.78, "refractive_index_at_589_nm": 2.25, "refractive_index_at_589_nm_by_polarisation": {"at 11° from a": 2.08, "at 11° from c": 2.19, "along b": 2.47}, "birefringence_at_long_wavelengths": 0.374, "birefringence_at_589_nm": 0.397, "abbe_number": null, "onset_of_direct_absorption_at_1_per_μm_eV": 1.42, "onset_above_band_gap_eV": 0.05, "onset_of_direct_absorption_at_10_per_μm_eV": 1.47, "direct_absorption_at_589_nm_per_μm": 4.4, "efficiency_of_an_ideal_solar_cell_0.5_μm_thick_by_direct_absorption_percent": 29.4}, "ground_state": {"method": "r²SCAN+rVV10", "program": "dft", "energy_above_hull_meV_per_atom": 43, "magnetic_order": "antiferromagnetic"}, "notes_on_the_results": {"notes": ["Every transition is moved up by 0.88 eV, which makes the least direct gap 1.38 eV, as in HSE06. That is also its band gap, to within 0.02 eV.", "The transition across r²SCAN+rVV10's least direct gap is forbidden or nearly so: its Kane energy 2|p|²/m is under 0.01 eV. The first transition at that point whose mean Kane energy is 1 eV or more lies 2.55 eV higher. But absorption is strong just above that gap, so the transition across the least direct gap doesn't describe the edge.", "The polarisations' onsets lie close together: their spread, from where one reaches 1 per μm to where all do, is 0.06 eV.", "Up to 8 eV, the mean ε₂, smoothed by 0.1 eV, has 5 peaks, of which the lowest in energy and the most prominent are 2.7 at 1.5 eV, 2.6 at 2.6 eV, 1.2 at 3.4 eV and 10 at 5.1 eV.", "Light of 589 nm lies above the direct gap, so the index there is the real part of a complex one, which we haven't tested and which can change fast with the wavelength. The mean index rises by 0.2297 from 656 to 486 nm, for an Abbe number of 5.5, which doesn't count, since the crystal absorbs at or near those wavelengths.", "Sunlight (AM1.5G) offers 34.1 mA/cm² above the band gap of 1.37 eV, of which a film 500 nm thick on a mirror, with no reflection at its front, absorbs 30.0. With only the radiative loss of a perfect absorber with that gap, a film's efficiency would be 29.4%. That is as uncertain as the absorption near the edge.", "The shift exceeds the gap that it corrects, so the strength of the absorption near the edge is uncertain. Where that absorption is strong, the index is uncertain too, even at long wavelengths. In a magnet one shift for all transitions is crude, and those within an ion's own shell, which colour many such crystals, are missing. Local fields would lower the index and the absorption most for light polarised perpendicular to its layers. In our tests on four layered semiconductors, that index less the one within the layers was 0.2 to 0.6 too high, so a large birefringence may be half the real one, and a small one many times too small or of the wrong sign.", "The remaining notes are on the crystal's structure and ground state.", "The crystal's relaxation moved far from the starting structure."]}, "run_times": {"this_property": ["HSE06 single point with band energies (36 atoms, 4 k-points, bands at 5 k-points, spin-polarised): 60 s on 32 vCPUs (Intel Xeon).", "r²SCAN+rVV10 single point with independent-particle optics (36 atoms, 32 k-points, 343 bands, k·p interpolation between the k-points, spin-polarised): 2.7 min on 16 vCPUs (Intel Xeon).", "r²SCAN+rVV10 single point with independent-particle optics (36 atoms, 32 k-points, 1 k-point for the optics, 57 empty bands, spin-polarised): 1.9 min on 16 vCPUs (Intel Xeon).", "Together these used 1.8 vCPU-hours."]}}